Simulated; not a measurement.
{"series": "Loss of NiPr2 from MMe(NiPr2) as a radical, in the gas", "what_changes": "the central atom, M", "about": "These values are gathered from the members' own records, and the series may have further members that aren't given here. A pair of members is compared in the methods that have both. The methods disagree on it if two put it in opposite orders, each by more than any stated margin, and it's otherwise too close to tell if one is within that margin. Signs are counted likewise. A percentage is null where the mean size is within the margin. Agreement between methods doesn't show that they're right.", "quantities": [{"quantity": "the reaction's enthalpy at 298 K, in kJ/mol", "methods_and_checks": ["Single points, in Gaussian bases, on PBE0-D3(BJ) structures, with shared vibrational and spin–orbit terms. CCSD(T) is in a triple-zeta basis, with MP2's correction to quadruple zeta. A member may never have been made. The check that follows covers only the members that are marked as within it. On 36 measured main-group bond enthalpies (nearly all to H, halogens or alkyls, and none of them to Ga or In), ωB97M-V is off by a mean of 10 kJ/mol (3.1%), and passes the marks that were set beforehand."], "members": [{"member": "ZnMe(NiPr2)", "note": "ωB97M-V's reaction energy is 25 kJ/mol below CCSD(T)'s 335 (both electronic), so the main value is unsure.", "ωB97M-V": 301.0, "PBE0-D3(BJ)": 285.6, "r²SCAN-D4": 282.0, "ωB97M(2)": 313.9, "CCSD(T)": 326.0}, {"member": "SeMe(NiPr2)", "ωB97M-V": 190.4, "PBE0-D3(BJ)": 187.5, "r²SCAN-D4": 171.1, "ωB97M(2)": 202.5, "CCSD(T)": 197.7}, {"member": "TeMe(NiPr2)", "note": "TeMe has a degenerate ground state, whose spin–orbit lowering (about 22 kJ/mol to first order) is treated only roughly, and may be missed in part or wholly. Every method shares that error.", "ωB97M-V": 163.0, "PBE0-D3(BJ)": 161.1, "r²SCAN-D4": 143.0, "ωB97M(2)": 175.3, "CCSD(T)": 172.0}], "agreement": {"margin": 4.0, "all methods": {"on_each_member's_sign": {"agree": 3, "disagree": 0}, "on_each_pair's_order": {"agree": 3, "disagree": 0}}, "PBE0-D3(BJ) against ωB97M-V": {"on_each_member's_sign": {"agree": 3, "disagree": 0}, "on_each_pair's_order": {"agree": 3, "disagree": 0}, "mean_difference": -6.73, "mean_absolute_difference_as_percent_of_the_mean_size": 3.1, "mean_absolute_difference_in_changes_between_members_as_percent_of_their_mean_size": 9.8}, "r²SCAN-D4 against ωB97M-V": {"on_each_member's_sign": {"agree": 3, "disagree": 0}, "on_each_pair's_order": {"agree": 3, "disagree": 0}, "mean_difference": -19.4, "mean_absolute_difference_as_percent_of_the_mean_size": 8.9, "mean_absolute_difference_in_changes_between_members_as_percent_of_their_mean_size": 0.7}, "ωB97M(2) against ωB97M-V": {"on_each_member's_sign": {"agree": 3, "disagree": 0}, "on_each_pair's_order": {"agree": 3, "disagree": 0}, "mean_difference": 12.4, "mean_absolute_difference_as_percent_of_the_mean_size": 5.7, "mean_absolute_difference_in_changes_between_members_as_percent_of_their_mean_size": 0.6}, "CCSD(T) against ωB97M-V": {"on_each_member's_sign": {"agree": 3, "disagree": 0}, "on_each_pair's_order": {"agree": 3, "disagree": 0}, "mean_difference": 13.8, "mean_absolute_difference_as_percent_of_the_mean_size": 6.3, "mean_absolute_difference_in_changes_between_members_as_percent_of_their_mean_size": 12.8}}}, {"quantity": "the length of the bond that breaks, in Å", "methods_and_checks": ["Relaxed in PBE0-D3(BJ), in the DFT code. On 33 measured gas-phase bond lengths, PBE0-D3(BJ) is off by a mean of 0.009 Å (0.5%), and passes the marks that were set beforehand."], "members": [{"member": "ZnMe(NiPr2)", "PBE0-D3(BJ)": 1.819}, {"member": "SeMe(NiPr2)", "PBE0-D3(BJ)": 1.84}, {"member": "TeMe(NiPr2)", "PBE0-D3(BJ)": 2.018}]}]}